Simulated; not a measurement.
{"formula": "HfGeSe", "space_group": "P4/nmm", "property": "shifts of the vibrations at Γ with pressure", "method": {"name": "harmonic modes at Γ, from force constants by perturbation theory in r²SCAN, in cells with 2% less and more volume, with the shape and atoms relaxed", "program": "The DFT code, with our own scripts for the modes and their slopes", "known_error": "In our only test on a metal, Sb, the slope was nearly twice the measured one, while in 14 insulators without moments, half of 62 measured slopes, all under 10 cm⁻¹ per GPa, were met within 0.4."}, "notes": ["A Grüneisen parameter is −d ln ν/d ln V, and a slope is that times the frequency over the bulk modulus, both at zero pressure and 0 K.", "In our tests, two codes' Grüneisen parameters differed by up to 0.15 for lines above 170 cm⁻¹, and mostly by up to 0.4 for those from 90 to 150, and none under 90 was compared. For a line near 90 cm⁻¹ that pressure softens fast, they were −5.9 and −4.4.", "In our tests on 20 non-magnetic metals in r²SCAN, 1.5 times the k-points along each axis changed the highest line's Grüneisen parameter by 3% or less in 18, and by 10 and 14% in the other two.", "The k-points can move a metal's low modes far: in our tests a denser mesh raised one by half in one metal, and made a large imaginary one real in another.", "The values leave out spin–orbit coupling."], "caution": "Some of these results are doubtful; see the notes after them.", "structure": {"origin_choice": 2, "cell": {"a": 3.705, "c": 8.227}, "sites": [["Hf", "2c", 0.25, 0.25, 0.2604], ["Ge", "2a", 0.75, 0.25, 0], ["Se", "2c", 0.25, 0.25, 0.621]], "relaxed_in": "r²SCAN", "starting_structure": "a measured one from the Crystallography Open Database"}, "values": {"highest_mode_slope_cm-1_per_GPa": 2.6, "highest_mode_gruneisen_parameter": 1.37, "least_gruneisen_parameter_of_modes_from_50_cm-1": 1.0, "modes": [{"frequency_cm-1": 86, "symmetry": "Eg", "allowed_in": "Raman", "gruneisen_parameter": 1.6, "slope_cm-1_per_GPa": 1.1, "kinetic_energy_and_motion": "Hf 84%"}, {"frequency_cm-1": 117, "symmetry": "Eu", "allowed_in": "infrared", "gruneisen_parameter": 1.4, "slope_cm-1_per_GPa": 1.4, "kinetic_energy_and_motion": "Ge 72%, Se 22%"}, {"frequency_cm-1": 142, "symmetry": "A1g", "allowed_in": "Raman", "gruneisen_parameter": 2.6, "slope_cm-1_per_GPa": 3.1, "kinetic_energy_and_motion": "Hf 79%, Se 21%"}, {"frequency_cm-1": 163, "symmetry": "Eu", "allowed_in": "infrared", "gruneisen_parameter": 2.4, "slope_cm-1_per_GPa": 3.4, "kinetic_energy_and_motion": "Se 54%, Hf 41%; stretches Hf–Se"}, {"frequency_cm-1": 175, "symmetry": "A2u", "allowed_in": "infrared", "gruneisen_parameter": 1.85, "slope_cm-1_per_GPa": 2.8, "kinetic_energy_and_motion": "Se 76%, Hf 17%; stretches Hf–Se"}, {"frequency_cm-1": 185, "symmetry": "Eg", "allowed_in": "Raman", "gruneisen_parameter": 2.15, "slope_cm-1_per_GPa": 3.4, "kinetic_energy_and_motion": "Se 53%, Ge 45%; stretches Ge–Ge and Hf–Se"}, {"frequency_cm-1": 189, "symmetry": "B1g", "allowed_in": "Raman", "gruneisen_parameter": 1.0, "slope_cm-1_per_GPa": 1.6, "kinetic_energy_and_motion": "Ge 100%"}, {"frequency_cm-1": 195, "symmetry": "A1g", "allowed_in": "Raman", "gruneisen_parameter": 1.05, "slope_cm-1_per_GPa": 1.8, "kinetic_energy_and_motion": "Se 79%, Hf 21%"}, {"frequency_cm-1": 206, "symmetry": "Eg", "allowed_in": "Raman", "gruneisen_parameter": 2.14, "slope_cm-1_per_GPa": 3.8, "kinetic_energy_and_motion": "Ge 51%, Se 35%; stretches Ge–Ge and Hf–Se"}, {"frequency_cm-1": 220, "symmetry": "A2u", "allowed_in": "infrared", "gruneisen_parameter": 1.37, "slope_cm-1_per_GPa": 2.6, "kinetic_energy_and_motion": "Ge 71%, Hf 29%"}], "bulk_modulus_GPa": 117, "percent_change_of_axes_for_1_percent_of_volume": {"a": 0.31, "c": 0.38}}, "ground_state": {"method": "r²SCAN", "program": "dft", "energy_above_hull_meV_per_atom": 0, "magnetic_order": "none"}, "notes_on_the_results": {"notes": ["If it's really a metal, free electrons largely hide the infrared lines.", "A separate calculation of its harmonic spectrum, by frozen waves, found no imaginary mode at its own wavevectors."]}, "run_times": {"this_property": ["r²SCAN relaxation in a fixed cell, 7 runs (6 atoms, 768 k-points): from 8 s (2 steps) to 14 s (4 steps) on 16 vCPUs (AMD EPYC), summing to 71 s.", "r²SCAN DFPT Γ-point phonons with their ground state, 3 runs (6 atoms, 768 k-points): 3.5 to 4.3 min each on 16 vCPUs (AMD EPYC), summing to 12 min.", "Together these used 3.5 vCPU-hours."]}}